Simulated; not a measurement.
{"formula": "NaOsO3", "space_group": "Pnma", "property": "phonon spectrum", "method": {"name": "harmonic phonons by finite displacements in r²SCAN", "program": "The DFT code for the forces and phonopy 4.13 for the interpolation, with our own scripts for the force constants and sums", "known_error": "In our tests of r²SCAN on magnetic insulators, mostly with a U, the highest optical frequency at Γ, without any longitudinal shift, was typically 1% from the measured one and at worst 35% (17 crystals), and the entropy, which lacks the spins' part, up to 22% too low (4)."}, "notes": ["The force constants are from frozen waves at 8 distinct wavevectors, on a superlattice that is at least 10 Å across.", "The LO–TO splitting is from Born charges and ε∞ found by perturbation theory with PBEsol+U, on the crystal as relaxed in PBEsol+U, with a U of 2.5 eV on Os, so the longitudinal modes and the highest frequency are less sure than the rest.", "The sums over the modes are given whether or not the crystal survives to each temperature, and leave out anharmonicity, thermal expansion and the spins' part.", "An instability between the calculated wavevectors could be missed, as could a weak one to a uniform strain.", "The Debye temperature is that of a Debye spectrum with the same mean frequency, and can lie far from the usual one, which rests on the sound waves.", "The dispersion's lines are in the reciprocal axes of the conventional cell, and run from Γ up to the wave that doubles the primitive cell. A point with * is interpolated, which is least sure for the lowest branches, and can make a real mode imaginary. At ζ = 0 the longitudinal modes have their shift for that direction.", "Wavevectors q are in the reciprocal axes of the conventional cell.", "The values leave out spin–orbit coupling.", "The remaining notes are on the crystal's structure and ground state.", "A real form can lie above another if it is made at high pressure or temperature. DFT can also misrank two forms, as r²SCAN puts rutile above anatase, and hcp Co above bcc.", "With spin–orbit coupling a gap in r²SCAN is usually too narrow, so it needn't be nearer the real one than the gap without.", "The magnetic orders were compared without spin–orbit coupling, which is strong on Os, and can change which is lowest.", "r²SCAN can choose the wrong magnetic order, or give one to a crystal that really has none."], "caution": "The crystal's structure or ground state is in some doubt; see the notes after the results.", "values": {"has_imaginary_modes": false, "highest_frequency_cm-1": 810, "optical_frequencies_at_gamma_cm-1": [96, 97, 132, 151, 154, 160, 164, 166, 169, 180, 181, 184, 193, 197, 200, 205, 217, 220, 242, 244, 244, 245, 253, 257, 275, 281, 283, 285, 292, 294, 301, 306, 308, 310, 321, 323, 329, 364, 383, 399, 403, 404, 412, 419, 433, 571, 577, 600, 603, 613, 626, 736, 738, 745, 792, 800, 810], "frequencies_at_zone_boundary_cm-1": {"q = (0, 1/2, 0)": [64, 64, 66, 66, 132, 132, 165, 165, 166, 166, 170, 170, 177, 177, 196, 196, 198, 198, 200, 200, 217, 217, 222, 222, 263, 263, 278, 278, 280, 280, 290, 290, 304, 304, 310, 310, 319, 319, 344, 344, 386, 386, 397, 397, 407, 407, 411, 411, 590, 590, 614, 614, 694, 694, 740, 740, 771, 771, 802, 802], "q = (0, 0, 1/2)": [89, 89, 112, 112, 133, 133, 147, 147, 149, 149, 170, 170, 178, 178, 196, 196, 204, 204, 218, 218, 229, 229, 231, 231, 246, 246, 271, 271, 282, 282, 291, 291, 312, 312, 325, 325, 351, 351, 362, 362, 363, 363, 377, 377, 410, 410, 419, 419, 593, 593, 682, 682, 698, 698, 716, 716, 775, 775, 796, 796], "q = (1/2, 0, 1/2)": [90, 90, 97, 97, 132, 132, 154, 154, 156, 156, 159, 159, 172, 172, 184, 184, 184, 184, 202, 202, 241, 241, 249, 249, 257, 257, 263, 263, 285, 285, 299, 299, 300, 300, 324, 324, 332, 332, 363, 363, 384, 384, 394, 394, 418, 418, 434, 434, 569, 569, 594, 594, 595, 595, 742, 742, 790, 790, 802, 802], "q = (1/2, 0, 0)": [92, 92, 112, 112, 139, 139, 141, 141, 160, 160, 162, 162, 177, 177, 189, 189, 201, 201, 230, 230, 230, 230, 246, 246, 263, 263, 264, 264, 273, 273, 289, 289, 316, 316, 322, 322, 329, 329, 362, 362, 381, 381, 385, 385, 406, 406, 409, 409, 593, 593, 689, 689, 704, 704, 709, 709, 771, 771, 795, 795], "q = (1/2, 1/2, 1/2)": [108, 108, 108, 108, 136, 136, 136, 136, 152, 152, 152, 152, 175, 175, 175, 175, 219, 219, 219, 219, 233, 233, 233, 233, 258, 258, 258, 258, 290, 290, 290, 290, 325, 325, 325, 325, 354, 354, 354, 354, 383, 383, 383, 383, 422, 422, 422, 422, 583, 583, 583, 583, 710, 710, 710, 710, 792, 792, 792, 792], "q = (0, 1/2, 1/2)": [112, 112, 121, 121, 128, 128, 142, 142, 155, 155, 157, 157, 193, 193, 205, 205, 208, 208, 215, 215, 228, 228, 234, 234, 252, 252, 255, 255, 291, 291, 297, 297, 331, 331, 332, 332, 351, 351, 356, 356, 360, 360, 368, 368, 399, 399, 403, 403, 686, 686, 693, 693, 695, 695, 697, 697, 780, 780, 781, 781], "q = (1/2, 1/2, 0)": [121, 121, 121, 121, 133, 133, 133, 133, 156, 156, 156, 156, 201, 201, 201, 201, 212, 212, 212, 212, 236, 236, 236, 236, 267, 267, 267, 267, 284, 284, 284, 284, 325, 325, 325, 325, 351, 351, 351, 351, 372, 372, 372, 372, 397, 397, 397, 397, 691, 691, 691, 691, 697, 697, 697, 697, 778, 778, 778, 778]}, "dispersion_cm-1": {"(ζ, 0, 0)": {"ζ = 0": [0, 0, 0, 96, 97, 132, 151, 154, 161, 164, 166, 169, 180, 181, 184, 194, 197, 200, 205, 217, 220, 242, 244, 244, 245, 253, 257, 277, 281, 283, 285, 292, 298, 301, 306, 308, 321, 323, 329, 364, 373, 383, 399, 403, 406, 412, 419, 434, 571, 577, 603, 613, 626, 723, 736, 738, 745, 792, 800, 810], "ζ = 1/4*": [48, 68, 91, 109, 121, 124, 138, 144, 154, 171, 172, 172, 173, 181, 187, 188, 207, 207, 217, 217, 219, 240, 243, 246, 248, 260, 266, 274, 274, 287, 290, 290, 304, 308, 309, 318, 325, 329, 334, 369, 376, 380, 390, 401, 402, 408, 415, 423, 578, 605, 631, 631, 651, 727, 734, 736, 743, 790, 793, 808], "ζ = 1/2": [92, 92, 112, 112, 139, 139, 141, 141, 160, 160, 162, 162, 177, 177, 189, 189, 201, 201, 230, 230, 230, 230, 246, 246, 263, 263, 264, 264, 273, 273, 289, 289, 316, 316, 322, 322, 329, 329, 362, 362, 381, 381, 385, 385, 406, 406, 409, 409, 593, 593, 689, 689, 704, 704, 709, 709, 771, 771, 795, 795]}, "(0, ζ, 0)": {"ζ = 0": [0, 0, 0, 97, 97, 132, 151, 154, 160, 164, 166, 169, 180, 181, 184, 193, 197, 200, 205, 217, 220, 242, 244, 244, 246, 253, 257, 275, 281, 283, 292, 294, 301, 305, 306, 310, 321, 323, 329, 364, 370, 383, 399, 403, 404, 412, 419, 433, 571, 579, 601, 603, 626, 729, 736, 738, 745, 792, 800, 810], "ζ = 1/4*": [33, 35, 74, 88, 89, 152, 154, 157, 157, 164, 165, 177, 179, 185, 186, 188, 190, 200, 201, 211, 217, 230, 233, 240, 254, 258, 266, 271, 285, 286, 290, 291, 301, 307, 307, 311, 321, 323, 329, 359, 381, 382, 395, 400, 405, 407, 416, 425, 582, 598, 606, 619, 622, 731, 737, 743, 744, 789, 800, 808], "ζ = 1/2": [64, 64, 66, 66, 132, 132, 165, 165, 166, 166, 170, 170, 177, 177, 196, 196, 198, 198, 200, 200, 217, 217, 222, 222, 263, 263, 278, 278, 280, 280, 290, 290, 304, 304, 310, 310, 319, 319, 344, 344, 386, 386, 397, 397, 407, 407, 411, 411, 590, 590, 614, 614, 694, 694, 740, 740, 771, 771, 802, 802]}, "(0, 0, ζ)": {"ζ = 0": [0, 0, 0, 96, 97, 132, 151, 154, 160, 164, 166, 169, 180, 181, 184, 193, 197, 202, 205, 217, 220, 242, 244, 244, 245, 257, 259, 275, 281, 283, 285, 294, 301, 306, 308, 310, 310, 321, 329, 356, 378, 394, 399, 403, 404, 412, 419, 433, 571, 577, 601, 603, 613, 730, 736, 738, 745, 792, 800, 810], "ζ = 1/4*": [46, 66, 86, 113, 121, 124, 134, 151, 153, 164, 169, 180, 181, 182, 185, 194, 195, 198, 212, 215, 218, 240, 241, 245, 248, 249, 263, 270, 282, 286, 291, 294, 306, 311, 316, 321, 332, 332, 334, 357, 377, 388, 390, 392, 399, 413, 418, 428, 578, 603, 615, 633, 648, 726, 737, 737, 746, 790, 795, 809], "ζ = 1/2": [89, 89, 112, 112, 133, 133, 147, 147, 149, 149, 170, 170, 178, 178, 196, 196, 204, 204, 218, 218, 229, 229, 231, 231, 246, 246, 271, 271, 282, 282, 291, 291, 312, 312, 325, 325, 351, 351, 362, 362, 363, 363, 377, 377, 410, 410, 419, 419, 593, 593, 682, 682, 698, 698, 716, 716, 775, 775, 796, 796]}}, "density_of_states": {"bin_width_cm-1": 50, "percent_of_modes": [0, 3, 10, 15, 12, 12, 11, 10, 6, 0, 0, 2, 4, 3, 4, 5, 1]}, "mean_frequency_cm-1": 343, "mean_frequency_by_element_cm-1": {"Na": 204, "Os": 194, "O": 439}, "debye_temperature_of_the_mean_frequency_K": 658, "widest_gap_cm-1": 135, "branch_groups": [{"branches": 48, "range_cm-1": [0, 434], "kinetic_energy_percent": {"O": 50, "Na": 25, "Os": 25}}, {"branches": 12, "range_cm-1": [569, 810], "kinetic_energy_percent": {"O": 98}}], "zero_point_energy_meV_per_atom": 63.8, "vibrational_free_energy_meV_per_atom": {"50 K": 64, "100 K": 62, "200 K": 54, "298 K": 37, "600 K": -51, "1000 K": -223}, "vibrational_entropy_J_per_K_mol_atoms": {"50 K": 0.8, "100 K": 4.3, "200 K": 12.7, "298 K": 19.8, "600 K": 35.0, "1000 K": 47.1}, "isochoric_heat_capacity_J_per_K_mol_atoms": {"50 K": 2.4, "100 K": 8.3, "200 K": 15.9, "298 K": 19.5, "600 K": 23.2, "1000 K": 24.3}, "isochoric_specific_heat_at_298_K_J_per_g_K": 0.374, "mean_on_site_force_constant_N_per_m": {"Na": 61, "Os": 549, "O": 220}, "rms_displacement_along_one_axis_at_298_K_Å": {"Na": 0.1, "Os": 0.047, "O": 0.077}, "rms_displacement_along_one_axis_at_0_K_Å": {"Na": 0.062, "Os": 0.024, "O": 0.055}, "rms_displacement_by_axis_at_298_K_Å": {"Na": {"a": 0.103, "b": 0.103, "c": 0.096}, "Os": {"a": 0.046, "b": 0.048, "c": 0.046}, "O": {"a": 0.078, "b": 0.078, "c": 0.076}}}, "measured": ["Measured: Debye temperature 462.4 K (powder, calorimetric, relaxation calorimetry).", "Measured: Debye temperature 462 K (from the low-temperature heat capacity, on a compressed powder)."], "structure": {"cell": {"a": 5.376, "b": 7.562, "c": 5.314}, "sites": [["Na", "4c", 0.0387, 0.25, 0.491], ["Os", "4a", 0, 0, 0], ["O", "4c", 0.4869, 0.25, 0.5813], ["O", "8d", 0.2087, 0.5413, 0.7071]], "relaxed_in": "r²SCAN", "starting_structure": "a calculated one from the Materials Project"}, "ground_state": {"method": "r²SCAN", "program": "dft", "energy_above_hull_meV_per_atom": 7, "magnetic_order": "antiferromagnetic"}, "notes_on_the_results": {"notes": ["The optical frequencies at Γ are without the shift of the longitudinal modes, which takes none above the highest.", "The zone's boundary is listed only where a wave doubles the cell. The softest mode there has 76% of its kinetic energy on Os and 17% on O, and moves the atoms mostly along c.", "The forces are those of its calculated antiferromagnetic order at 0 K.", "The remaining notes are on the crystal's structure and ground state.", "The crystal lies 7 meV per atom above another structure of this formula, one from our own calculations in space group P2_1/m.", "Without a U, the gap in r²SCAN of a compound with moments on an open d shell can be several times too narrow."]}, "run_times": {"this_property": ["r²SCAN single point, 81 runs (spin-polarised): from 27 s (20 atoms, 256 k-points) to 2.4 min (40 atoms, 128 k-points) on 16 vCPUs, summing to 2.0 h.", "PBEsol+U single point (20 atoms, 54 k-points, spin-polarised): 16 s on 4 vCPUs (AMD EPYC).", "PBEsol+U single point, 2 runs (20 atoms, spin-polarised): 15 s (200 k-points) and 16 s (192 k-points) on 16 vCPUs (AMD EPYC).", "PBEsol+U relaxation (20 atoms, 96 k-points, spin-polarised, 5 steps): 15 s on 16 vCPUs (AMD EPYC).", "PBEsol+U single point with band energies, 3 runs (20 atoms, 200 k-points, spin-polarised): from 20 s (bands at 69 k-points) to 23 s (bands at 181 k-points) on 16 vCPUs (AMD EPYC), summing to 65 s.", "PBEsol+U DFPT permittivity and Born charges with their ground state (20 atoms, 200 k-points, further k-points of its own for the field's response, spin-polarised): 2.5 min on 16 vCPUs (AMD EPYC).", "phonopy, phonon spectrum and thermal properties from given force constants (20 atoms): 5 s on 4 vCPUs (AMD EPYC).", "phonopy, phonon density of states from given force constants (20 atoms): 3 s on 4 vCPUs (AMD EPYC).", "phonopy, phonon dispersion from given force constants (20 atoms): 2 s on 4 vCPUs (AMD EPYC).", "Together these used 33 vCPU-hours."]}}